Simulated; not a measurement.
{"formula": "Cd4ZnS5", "space_group": "R3m", "property": "point defect", "of": {"defect": "interstitial H"}, "method": {"name": "HSE06 supercell at one k-point, with the atoms held where r²SCAN left them after a search in PBEsol, and corrected for its size", "program": "VASP 6.6.1, with our DFT code for the band gap and the permittivities, and pydefect 0.10.1 for the correction", "known_error": "Hydrogen's levels were 0.09 eV from measured ones on average in eight semiconductors."}, "notes": ["Charges from +1 to −1 were calculated, in a supercell of 70 atoms whose images lie 10.8 Å apart. There, at one mean-value k-point, away from Γ, VASP relaxed eleven defect structures with PBEsol, and then, with r²SCAN, the best at each charge that the defect held. A relaxation stops, often at its first step in the second functional, once it is predicted to gain under 4 meV more in the first or 8 meV in the second, and that gain is counted. One that runs out of steps may have up to 50 meV left. The size correction (after Kumagai and Oba) uses a static permittivity of 8.9 to 9.4 by axis.", "Only its likeliest places were calculated, so a lower one may have been missed. Only the nearest neighbours are listed, so longer bonds may be left out.", "The remaining notes are on the crystal's structure and ground state.", "The gap in r²SCAN is typically 20 to 30% too narrow, by our tests."], "structure": {"cell": {"a": 4.078, "c": 50.371}, "sites": [["Cd", "3a", 0, 0, 0], ["Cd", "3a", 0, 0, 0.1963], ["Cd", "3a", 0, 0, 0.4019], ["Cd", "3a", 0, 0, 0.5981], ["Zn", "3a", 0, 0, 0.7988], ["S", "3a", 0, 0, 0.0503], ["S", "3a", 0, 0, 0.2465], ["S", "3a", 0, 0, 0.4524], ["S", "3a", 0, 0, 0.6484], ["S", "3a", 0, 0, 0.8449]], "relaxed_in": "r²SCAN", "starting_structure": "a calculated one from the Alexandria database"}, "values": {"host_band_gap_eV": 2.2, "stable_charges": [1, -1], "transition_levels": [{"charges": "+1/-1", "above_valence_band_eV": 1.95, "below_conduction_band_eV": 0.24}]}, "ground_state": {"method": "r²SCAN", "program": "our DFT code", "energy_above_hull_meV_per_atom": 24, "magnetic_order": "none"}, "notes_on_the_results": {"notes": ["VASP then ran HSE06 on three of the defect's structures and on the perfect cell, with the atoms held. Those are the states that were stable in r²SCAN or might become so, and the hybrid hasn't tested any other charge. The valence-band top is the perfect cell's highest level, moved by r²SCAN's step from its k-point to the true top, and the gap of 2.2 eV is HSE06's by our DFT code.", "As the Fermi level rises through the gap, the defect's charge goes from +1 to −1. (+1/−1) lies 1.95 eV above the valence-band top and 0.24 eV below the conduction-band bottom. It takes more than one electron at once (negative U), and there the charge 0 lies 0.22 eV higher by a hydrogen-like estimate.", "Counting from the valence-band top, the study from r²SCAN's energies, in the same gap, has (+1/−1) at 1.80 eV.", "At a charge of +1, it has 1 S at 1.35 Å. At a charge of −1, it has 1 Zn at 1.66 Å."]}, "run_times": {"this_property": ["Our DFT code, r²SCAN single point (10 atoms, 49 k-points): 5 s on 4 vCPUs (AMD EPYC 9R45).", "Our DFT code, HSE06 single point (10 atoms, 49 k-points): 45 s on 16 vCPUs (AMD EPYC).", "Our DFT code, r²SCAN single point with band energies (10 atoms, 100 k-points, bands at 4 k-points): 14 s on 4 vCPUs (Intel Xeon 6975P-C).", "Our DFT code, r²SCAN DFPT Γ-point phonons, permittivity and Born charges with their ground state (10 atoms, 100 k-points, further k-points of its own for the field's response): 55 s on 16 vCPUs (AMD EPYC).", "pydefect, finite-size charge corrections, 13 runs: 2 to 3 s each on 4 vCPUs, summing to 27 s.", "Its runs, timed or not, include those on the perfect crystal, and the semilocal search for the defect's structures."]}}